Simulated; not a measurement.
{"formula": "Cu6As4S9", "space_group": "P1", "property": "orbital make-up of the electronic states", "method": {"name": "r²SCAN, with Löwdin's projections of the states", "program": "our DFT code", "known_error": "In our tests on 61 crystals, our DFT code and VASP agreed within 0.05 eV on a centre and 1 point on a share nine times in ten, but another choice of orbitals often changes a share by 10 to 60% of itself, and typically moves a centre by 0.1 eV, or by 0.3 for an early metal's d and 0.7 for a metal's p."}, "notes": ["Our DFT code projects the states on free atoms' orbitals, made orthogonal by Löwdin's method, and our own script averages over energy, so counts and shares are approximate.", "A shell's centre is the mean energy of the middle 80% of its filled states, over all its element's atoms, and its marks are the means around their 10% and 90% points. Its count includes its share of the bonds, so a formally empty shell has one too.", "Energies are from the valence-band top, and states are counted down to −12 eV, or −17 for As 4s, As 4p and S 3p. A shell may have gaps between its marks, so its centre is a mean and needn't be a level. Weight in a distant band can pull a mark far out, and the centre too.", "The shares of the highest filled and the lowest empty state are means over any states that are degenerate with them. Those within 0.3 eV can differ, since a flatter band nearby can outweigh that state.", "The rest of the states lies in shells that aren't named, such as most elements' outer s, or in no orbital, as between the atoms. Most metals' empty p shells aren't projected on, so their neighbours' counts and shares take in part of that weight.", "The remaining notes are on the crystal's structure and ground state.", "r²SCAN puts Cu's and Ag's filled d levels too high, so such a compound's gap is typically 0.6 to 1.1 eV too narrow, and can close."], "values": {"filled_shells": {"Cu 3d": {"electrons_per_atom": 9.7, "centre_eV": -2.4, "lower_mark_eV": -4.4, "upper_mark_eV": -1.2}, "As 4s": {"electrons_per_atom": 1.8, "centre_eV": -11.45, "lower_mark_eV": -16.1, "upper_mark_eV": -3.5}, "As 4p": {"electrons_per_atom": 2.8, "centre_eV": null, "lower_mark_eV": null, "upper_mark_eV": -1.8}, "S 3p": {"electrons_per_atom": 4.6, "centre_eV": -4.59, "lower_mark_eV": -7.3, "upper_mark_eV": -1.2}}, "shares_within_0.3_eV_of_the_valence_band_top_percent": {"S 3p": 48, "Cu 3d": 44, "As 4p": 3, "As 4s": 1, "the rest": 4}, "shares_within_0.3_eV_of_the_conduction_band_bottom_percent": {"As 4p": 46, "S 3p": 28, "Cu 3d": 8, "As 4s": 3, "the rest": 15}, "shares_of_the_highest_filled_state_percent": {"S 3p": 50, "Cu 3d": 42, "As 4p": 3, "As 4s": 1, "the rest": 3}, "shares_of_the_lowest_empty_state_percent": {"As 4p": 50, "S 3p": 23, "Cu 3d": 9, "As 4s": 1, "the rest": 17}}, "structure": {"cell": {"a": 9.078, "b": 9.07, "c": 9.829, "alpha": 90.11, "beta": 107.75, "gamma": 109.44}, "sites": [["Cu", "1a", 0, 0, 0], ["Cu", "1a", 0.0441, 0.3502, 0.8063], ["Cu", "1a", 0.1327, 0.0503, 0.3971], ["Cu", "1a", 0.3369, 0.4508, 0.5994], ["Cu", "1a", 0.378, 0.7764, 0.4043], ["Cu", "1a", 0.4468, 0.143, 0.1904], ["Cu", "1a", 0.4979, 0.4978, 0.9969], ["Cu", "1a", 0.5759, 0.1692, 0.6014], ["Cu", "1a", 0.647, 0.5259, 0.3848], ["Cu", "1a", 0.6911, 0.9051, 0.1918], ["Cu", "1a", 0.8043, 0.5962, 0.8066], ["Cu", "1a", 0.8518, 0.9369, 0.6099], ["As", "1a", 0.091, 0.6983, 0.6134], ["As", "1a", 0.1764, 0.3894, 0.2177], ["As", "1a", 0.2558, 0.7536, 0.999], ["As", "1a", 0.2811, 0.0657, 0.7817], ["As", "1a", 0.5095, 0.8319, 0.7843], ["As", "1a", 0.756, 0.2549, 1.0007], ["As", "1a", 0.8713, 0.2854, 0.3738], ["As", "1a", 0.9286, 0.6106, 0.2052], ["S", "1a", 0.054, 0.1022, 0.8004], ["S", "1a", 0.0816, 0.4387, 0.5982], ["S", "1a", 0.1313, 0.7963, 0.3941], ["S", "1a", 0.2015, 0.1509, 0.2019], ["S", "1a", 0.2493, 0.4914, 1.0094], ["S", "1a", 0.3359, 0.1976, 0.6002], ["S", "1a", 0.4014, 0.5328, 0.3963], ["S", "1a", 0.4363, 0.8856, 0.2058], ["S", "1a", 0.4889, 0.2433, 0.9887], ["S", "1a", 0.549, 0.5988, 0.7955], ["S", "1a", 0.5932, 0.9258, 0.5995], ["S", "1a", 0.6343, 0.2735, 0.4048], ["S", "1a", 0.6999, 0.6543, 0.1972], ["S", "1a", 0.7409, 0.9893, 0.9866], ["S", "1a", 0.7831, 0.3352, 0.7942], ["S", "1a", 0.8367, 0.6815, 0.5946], ["S", "1a", 0.8799, 0.0429, 0.4027], ["S", "1a", 0.9964, 0.7473, 0.0107]], "relaxed_in": "r²SCAN", "starting_structure": "a measured one from the Crystallography Open Database"}, "ground_state": {"method": "r²SCAN", "program": "our DFT code", "energy_above_hull_meV_per_atom": 32, "magnetic_order": "none"}, "notes_on_the_results": {"notes": ["Part of As 4p lies far down, among the s bands, which pull its lower mark down to −12.6 eV, and can pull its centre too, which comes out at −5.41 eV, so neither is given as a value."]}, "run_times": {"this_property": ["Our DFT code, r²SCAN single point with density of states (38 atoms, 4×4×4 k-mesh, 294-point k-mesh for the density of states): 17 min on 16 vCPUs (AMD EPYC)."]}}